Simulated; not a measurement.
{"formula": "Zr2Si2TeSe", "space_group": "P4mm", "property": "surface energy and work function", "of": {"face": "(0 0 1)", "terminations": ["Se, with Zr at 1.05 Å beneath it as cut", "Te, with Zr at 1.41 Å beneath it as cut"]}, "method": {"name": "r²SCAN on a slab", "program": "dft", "known_error": "In our r²SCAN tests, work functions were 0.2 eV too low on average and up to 0.7 (37 faces of 16 crystals), and five elements' mean surface energies within 21% of measurement; compounds' are untested."}, "notes": ["The surface stress is rough: in our test on one face of a metal, it went from 0.8 to 1.9 N/m with the mesh and the thickness.", "Layers, chains or molecules can stay where the learned potential left them, with forces under the limit, so the outer atoms' moves are unsure.", "The cut breaks no bond between nearest neighbours.", "The slab's two sides differ, so its energy and stress are their means, and any pair of numbers is in the order of the terminations.", "The slab is bare and stoichiometric. A learned potential (PET-OMat) chose its cut and starting positions, from which r²SCAN relaxed it, with its middle held. A reconstruction may have been missed, and no other thickness was tried.", "The values leave out spin–orbit coupling."], "caution": "Some of these results are doubtful; see the notes after them.", "values": {"mean_surface_energy_J_per_m2": 0.095, "cleavage_energy_meV_per_A2": 11.8, "work_function_eV": [4.84, 4.83], "mean_tensile_surface_stress_averaged_over_directions_N_per_m": 0.6, "outer_atoms_move_out_from_slab_middle_A": [{"Se": 0.04}, {"Te": 0.03}]}, "structure": {"cell": {"a": 3.628, "c": 9.601}, "sites": [["Zr", "1a", 0, 0, 0], ["Zr", "1b", 0.5, 0.5, 0.4474], ["Si", "2c", 0.5, 0, 0.2255], ["Te", "1a", 0, 0, 0.5942], ["Se", "1b", 0.5, 0.5, 0.8903]], "relaxed_in": "r²SCAN", "starting_structure": "a calculated one from the Open Quantum Materials Database", "slab": {"atoms": 12, "thickness_A": 19.2, "surface_cell": {"a": 3.63, "b": 3.63, "gamma": 90.0}}}, "ground_state": {"method": "r²SCAN", "program": "dft", "energy_above_hull_meV_per_atom": 9, "magnetic_order": "none"}, "notes_on_the_results": {"notes": ["The face is weakly bound and r²SCAN lacks long-range dispersion forces, so its surface energy may be too low."]}, "run_times": {"this_property": ["The learned potential PET-OMat, first guess at the structure, which DFT may not use (6 atoms): 12 s on 4 vCPUs (AMD EPYC).", "The learned potential PET-OMat, screening and relaxations of candidate slabs (at most 112 atoms, 12 faces): 2.3 min on 16 vCPUs (Intel Xeon).", "r²SCAN relaxation in a fixed cell (12 atoms, 100 k-points, cell with vacuum, 4 steps): 14 s on 16 vCPUs (Intel Xeon).", "r²SCAN single point, 2 runs: 30 s (6 atoms, 1,575 k-points) and 45 s (12 atoms, 225 k-points, cell with vacuum) on 4 vCPUs (Intel Xeon).", "Together these used 47 vCPU-minutes."]}}